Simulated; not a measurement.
{"material": "amorphous Al₂O₃ on monolayer MoS₂", "family": "amorphous insulators on monolayer channels", "design": {"channel": "MoS2", "host": "Al", "guest": "Al", "share": 0.4, "nitrogen": 0}, "what": "one periodic stack of amorphous Al₂O₃ and monolayer MoS₂, with two interfaces", "formula": "Al54Mo12H8O85S24", "method": "A stack is periodic, with one perfect trigonal prismatic sheet of 12 formula units between the two faces of a film of the insulator. The film was melted and quenched alone by the learned potential PET-MAD, with every mass set to 25 u, and four hydrogens on each face, which extra anions balance (two H₂O in an oxide). Restraints kept it within 21 Å, the anions apart, and each hydrogen on an anion near its face. That potential, with D3's dispersion, laid the sheet on the film and set the stack's height. Then r²SCAN+rVV10 relaxed its atoms for up to about eight steps at Γ, and r²SCAN at one other k-point lined up the sheet and the film's middle by the potentials at their atoms. The insulator's edges are medians over 6 cells of the glass alone, which PET-MAD quenched and r²SCAN relaxed. They are from PBE0 with 1/ε∞ of exact exchange, in one snapshot of PET-MAD's zero-point and 300 K vibrations. The sheet is cut from the 2H crystal, as r²SCAN+rVV10 relaxes that. Its edges are the free sheet's in HSE06, each moved as spin–orbit coupling moves r²SCAN's. The code is our DFT code, but for the crystal, the spin–orbit shifts and the glass's ε∞, which are VASP's.", "check_against_measurements": {"summary": "This method failed its check, against 20 barriers for holes by photoemission on MoS₂ and WS₂ of one or more layers. A change of insulator was 1.31 eV off (root mean square), where 0.5 was allowed and predicting no change gives 1.28. The values were 1.0 eV off, and the worst, one each of TiO₂ and ZnO, 2.5 eV. Three changes of channel on silica were 0.95 eV off, against 0.57. Six conduction edges by internal photoemission were from 0.4 eV too low to 1.4 eV too high. These figures are from before hydrogen was tethered to the anions in the melt. The channel's gap, which the barrier for electrons subtracts, is unchecked, as are the density, the permittivity and the bonds.", "properties": {}}, "caveats": ["The barriers rest on the dipoles of the film's faces, which the potential and the assumed amount of hydrogen set, and the standard errors leave that out. The potential feels no long-range field, and nothing keeps a film unpolarised. So a stack's barriers are for the film's middle, between faces whose own can differ by 2 eV. An insulator that is grown on a sheet may meet it quite differently, and its screening of the sheet's gap isn't included.", "A stack has a gap if r²SCAN gives it over 0.3 eV at its one k-point. The others are averaged in, and the mean is unsound if they are the majority.", "By our own rule, a cell is partly crystallised if its cations' strongest Bragg peak is over half a perfect crystal's. Glassy ones have 0.15 to 0.4 of it, and some lie between.", "The hybrid's gaps of these glasses can miss those of real films by about 2 eV either way. Silica's is 9.9 eV against a measured 8.9 (Afanas'ev and Stesmans, 2000).", "The quick quench leaves defects in some films, such as molecules of water, or silicon with under four anions."], "against_photoemission": "In this design's mean, the insulator's conduction edge over the channel's valence edge is 0.23 eV above one group's measured value, and the barrier for holes is 0.39 eV below one group's measured value. In this design's estimate for four sheets, against channels of more than one layer, the barrier for holes is 0.30 eV above the median of 2 series of measurements (whose values span 0.0 eV).", "this_stack": {"electron_barrier_ev": 2.123, "hole_barrier_ev": 3.038, "r2scan_gap_at_one_k_point_ev": 2.103}, "mean_of_all_stacks": {"electron_barrier_ev": 2.238, "hole_barrier_ev": 2.924, "percent_with_a_gap": 100.0}, "partly_crystallised": false, "strongest_bragg_peak_of_the_cations": 0.203, "closest_pair_across_without_hydrogen": {"atoms": "S–O", "angstrom": 2.92}, "hydrogens_on_no_anion": 0, "quench_ps": 14.7, "structure_from_learned_potential": {"lattice_angstrom": [[11.0, 0.0, 0.0], [-5.5, 9.526, 0.0], [0.0, 0.0, 25.158]], "sites_fractional": [["Mo", 0.1637, 0.678, 0.056], ["S", 0.83, 0.3437, 0.9931], ["S", 0.8303, 0.3455, 0.1168], ["Mo", 0.3299, 0.0097, 0.0558], ["S", 0.9984, 0.6793, 0.9936], ["S", 0.9957, 0.6779, 0.1171], ["Mo", 0.1632, 0.1792, 0.0556], ["S", 0.8304, 0.8475, 0.9938], ["S", 0.8292, 0.8451, 0.1173], ["Mo", 0.3298, 0.5111, 0.0556], ["S", 0.9963, 0.178, 0.9938], ["S", 0.9968, 0.179, 0.1173], ["Mo", 0.4957, 0.8438, 0.0561], ["S", 0.1635, 0.5116, 0.9939], ["S", 0.1634, 0.5111, 0.1174], ["Mo", 0.4948, 0.3431, 0.0551], ["S", 0.1631, 0.0117, 0.9942], ["S", 0.1629, 0.012, 0.1169], ["Mo", 0.6629, 0.6802, 0.0546], ["S", 0.3293, 0.3449, 0.9935], ["S", 0.3301, 0.3451, 0.1173], ["Mo", 0.8297, 0.012, 0.0559], ["S", 0.4954, 0.6783, 0.9935], ["S", 0.4965, 0.6778, 0.1173], ["Mo", 0.663, 0.1774, 0.0555], ["S", 0.3298, 0.8426, 0.9945], ["S", 0.3296, 0.844, 0.1181], ["Mo", 0.8313, 0.5115, 0.0545], ["S", 0.4958, 0.1766, 0.9937], ["S", 0.4962, 0.1772, 0.1173], ["Mo", 0.9956, 0.8445, 0.0554], ["S", 0.6624, 0.5107, 0.9934], ["S", 0.6642, 0.5139, 0.1147], ["Mo", 0.9967, 0.3446, 0.0554], ["S", 0.6624, 0.0103, 0.994], ["S", 0.6625, 0.0113, 0.1177], ["Al", 0.4854, 0.4243, 0.4729], ["Al", 0.1775, 0.1282, 0.8311], ["O", 0.9287, 0.9901, 0.5749], ["O", 0.3274, 0.8287, 0.6013], ["O", 0.0497, 0.4917, 0.61], ["O", 0.5678, 0.8453, 0.2896], ["Al", 0.857, 0.2479, 0.453], ["O", 0.5638, 0.3623, 0.4229], ["O", 0.2628, 0.8174, 0.4461], ["O", 0.0685, 0.4392, 0.7982], ["Al", 0.7738, 0.4339, 0.7157], ["O", 0.0646, 0.317, 0.7032], ["O", 0.55, 0.6516, 0.6362], ["O", 0.7287, 0.8305, 0.3678], ["Al", 0.5108, 0.6504, 0.5668], ["O", 0.5172, 0.352, 0.7743], ["Al", 0.7234, 0.6709, 0.6477], ["Al", 0.1275, 0.0025, 0.4877], ["Al", 0.506, 0.3886, 0.8419], ["O", 0.5937, 0.2941, 0.8649], ["O", 0.1935, 0.2937, 0.5995], ["Al", 0.9142, 0.8909, 0.7398], ["Al", 0.9348, 0.5955, 0.3362], ["Al", 0.9478, 0.1376, 0.5409], ["Al", 0.9802, 0.5352, 0.7858], ["O", 0.8521, 0.8317, 0.6742], ["O", 0.2775, 0.017, 0.5258], ["Al", 0.804, 0.2492, 0.3298], ["O", 0.3856, 0.8724, 0.3603], ["Al", 0.4085, 0.5854, 0.6829], ["O", 0.7705, 0.6532, 0.5833], ["O", 0.5315, 0.8188, 0.4447], ["O", 0.0493, 0.3324, 0.5265], ["O", 0.5919, 0.5725, 0.3095], ["O", 0.5763, 0.8342, 0.5595], ["O", 0.8005, 0.7697, 0.7902], ["Al", 0.0823, 0.4841, 0.3921], ["O", 0.2908, 0.0396, 0.3353], ["O", 0.3243, 0.5758, 0.5612], ["Al", 0.46, 0.1221, 0.4991], ["O", 0.8139, 0.6877, 0.8977], ["O", 0.078, 0.8982, 0.744], ["O", 0.8723, 0.1395, 0.3343], ["Al", 0.7208, 0.2322, 0.62], ["Al", 0.0783, 0.4747, 0.6785], ["Al", 0.4997, 0.9508, 0.3037], ["O", 0.0781, 0.7662, 0.3229], ["O", 0.065, 0.9375, 0.8472], ["O", 0.8478, 0.6182, 0.2793], ["O", 0.8839, 0.0351, 0.75], ["Al", 0.1684, 0.8689, 0.8023], ["O", 0.7637, 0.2913, 0.4034], ["O", 0.6124, 0.125, 0.3314], ["O", 0.2119, 0.2451, 0.3816], ["Al", 0.2003, 0.8653, 0.5703], ["Al", 0.6736, 0.4628, 0.5498], ["O", 0.2601, 0.5816, 0.3971], ["O", 0.0522, 0.1941, 0.8429], ["Al", 0.8329, 0.7385, 0.5191], ["O", 0.2894, 0.0585, 0.797], ["Al", 0.1692, 0.0806, 0.3636], ["O", 0.6951, 0.2644, 0.6888], ["O", 0.0121, 0.8173, 0.4965], ["O", 0.358, 0.4024, 0.687], ["O", 0.5648, 0.0711, 0.6258], ["Al", 0.9144, 0.7688, 0.8436], ["O", 0.3412, 0.2422, 0.8649], ["Al", 0.7234, 0.0207, 0.7692], ["O", 0.1, 0.8955, 0.2402], ["Al", 0.4204, 0.1247, 0.8521], ["Al", 0.5251, 0.0978, 0.6924], ["Al", 0.2234, 0.0746, 0.7284], ["Al", 0.4997, 0.934, 0.5812], ["Al", 0.6172, 0.4984, 0.3736], ["O", 0.554, 0.5648, 0.8467], ["O", 0.7784, 0.5637, 0.4935], ["Al", 0.6125, 0.7002, 0.8008], ["Al", 0.2315, 0.9019, 0.2868], ["O", 0.1778, 0.9972, 0.4232], ["Al", 0.0007, 0.952, 0.6292], ["Al", 0.2276, 0.3918, 0.5437], ["Al", 0.3115, 0.9607, 0.3981], ["O", 0.551, 0.5727, 0.4221], ["O", 0.0814, 0.8604, 0.6124], ["O", 0.5409, 0.5274, 0.5345], ["Al", 0.8565, 0.9795, 0.3281], ["O", 0.6831, 0.521, 0.6905], ["O", 0.0244, 0.3194, 0.423], ["O", 0.3334, 0.9731, 0.8907], ["O", 0.1691, 0.1911, 0.7648], ["Al", 0.0982, 0.7167, 0.475], ["O", 0.8487, 0.2084, 0.5891], ["Al", 0.4641, 0.908, 0.7894], ["Al", 0.016, 0.224, 0.7721], ["O", 0.2871, 0.8078, 0.7873], ["O", 0.7958, 0.2815, 0.2559], ["Al", 0.9531, 0.8157, 0.2853], ["Al", 0.2201, 0.6385, 0.5928], ["O", 0.7614, 0.3911, 0.5893], ["Al", 0.9274, 0.3823, 0.5585], ["O", 0.5394, 0.022, 0.5198], ["Al", 0.5783, 0.2298, 0.3801], ["O", 0.1372, 0.6905, 0.5399], ["O", 0.3772, 0.1068, 0.6959], ["O", 0.0691, 0.1239, 0.4875], ["O", 0.0116, 0.9718, 0.3316], ["O", 0.9658, 0.5214, 0.7131], ["O", 0.8059, 0.5733, 0.3854], ["Al", 0.3651, 0.7552, 0.4116], ["O", 0.2622, 0.6009, 0.6678], ["Al", 0.1525, 0.2709, 0.4406], ["O", 0.5993, 0.8578, 0.8041], ["O", 0.4626, 0.1012, 0.4288], ["Al", 0.6934, 0.2532, 0.8187], ["O", 0.5704, 0.9876, 0.729], ["O", 0.812, 0.1902, 0.7978], ["O", 0.3781, 0.929, 0.2553], ["Al", 0.5117, 0.4488, 0.7246], ["Al", 0.6688, 0.4824, 0.2758], ["Al", 0.6464, 0.7534, 0.4272], ["O", 0.0098, 0.5743, 0.4314], ["O", 0.7413, 0.8134, 0.4871], ["O", 0.54, 0.0789, 0.818], ["O", 0.6343, 0.3733, 0.222], ["Al", 0.8158, 0.4731, 0.4426], ["O", 0.8117, 0.8485, 0.2726], ["O", 0.117, 0.0891, 0.6726], ["Al", 0.6443, 0.7508, 0.3033], ["O", 0.6181, 0.3643, 0.3291], ["O", 0.7928, 0.4218, 0.7862], ["O", 0.5187, 0.617, 0.7403], ["O", 0.302, 0.3719, 0.483], ["Al", 0.1812, 0.2703, 0.6669], ["O", 0.5278, 0.2989, 0.5204], ["O", 0.8057, 0.0906, 0.4882], ["O", 0.8461, 0.3704, 0.4951], ["Al", 0.6432, 0.9306, 0.4974], ["O", 0.9636, 0.4489, 0.3366], ["O", 0.0145, 0.6907, 0.8171], ["H", 0.6539, 0.4097, 0.1863], ["H", 0.8825, 0.3377, 0.237], ["H", 0.1169, 0.9483, 0.2078], ["H", 0.7239, 0.3041, 0.24], ["H", 0.144, 0.475, 0.8235], ["H", 0.7134, 0.6374, 0.8913], ["H", 0.2632, 0.9654, 0.9153], ["H", 0.9933, 0.1808, 0.873]]}, "structure_after_r2scan": {"lattice_angstrom": [[11.0, 0.0, 0.0], [-5.5, 9.526, 0.0], [0.0, 0.0, 25.158]], "sites_fractional": [["Mo", 0.1386, 0.6768, 0.0562], ["S", 0.8054, 0.3432, 0.9924], ["S", 0.8059, 0.3445, 0.1163], ["Mo", 0.3057, 0.0093, 0.0554], ["S", 0.9744, 0.6778, 0.9929], ["S", 0.9701, 0.6764, 0.1172], ["Mo", 0.139, 0.1779, 0.0548], ["S", 0.8055, 0.8457, 0.9928], ["S", 0.805, 0.8438, 0.1171], ["Mo", 0.3058, 0.5105, 0.0553], ["S", 0.9718, 0.177, 0.9926], ["S", 0.9725, 0.1777, 0.1171], ["Mo", 0.4718, 0.8436, 0.0559], ["S", 0.1394, 0.5114, 0.9932], ["S", 0.1386, 0.5092, 0.1176], ["Mo", 0.4711, 0.3428, 0.0547], ["S", 0.1389, 0.01, 0.9931], ["S", 0.1381, 0.0104, 0.1165], ["Mo", 0.6388, 0.6785, 0.0543], ["S", 0.3053, 0.3446, 0.9927], ["S", 0.3056, 0.3434, 0.1171], ["Mo", 0.8053, 0.0109, 0.0553], ["S", 0.4713, 0.678, 0.9929], ["S", 0.4728, 0.677, 0.1174], ["Mo", 0.6383, 0.177, 0.0549], ["S", 0.3048, 0.841, 0.9944], ["S", 0.3054, 0.8436, 0.1184], ["Mo", 0.806, 0.5109, 0.054], ["S", 0.4712, 0.1759, 0.993], ["S", 0.4716, 0.1764, 0.1171], ["Mo", 0.9709, 0.843, 0.0547], ["S", 0.6376, 0.5099, 0.9924], ["S", 0.6391, 0.512, 0.1153], ["Mo", 0.9723, 0.3438, 0.0548], ["S", 0.6377, 0.0097, 0.9931], ["S", 0.6391, 0.0114, 0.1176], ["Al", 0.4975, 0.4245, 0.4752], ["Al", 0.1835, 0.1309, 0.8312], ["O", 0.9355, 0.9899, 0.5744], ["O", 0.3331, 0.829, 0.6], ["O", 0.0553, 0.492, 0.6097], ["O", 0.569, 0.8393, 0.2893], ["Al", 0.8666, 0.2482, 0.4532], ["O", 0.6024, 0.3742, 0.4278], ["O", 0.2663, 0.8163, 0.4456], ["O", 0.0757, 0.4412, 0.7985], ["Al", 0.7797, 0.4356, 0.7163], ["O", 0.0709, 0.3188, 0.703], ["O", 0.5565, 0.6541, 0.6368], ["O", 0.7315, 0.8257, 0.3679], ["Al", 0.517, 0.6521, 0.5674], ["O", 0.5233, 0.354, 0.7747], ["Al", 0.7295, 0.6735, 0.6488], ["Al", 0.1344, 0.0031, 0.4872], ["Al", 0.5126, 0.3912, 0.8422], ["O", 0.5993, 0.2957, 0.865], ["O", 0.1965, 0.2919, 0.5987], ["Al", 0.9213, 0.8935, 0.74], ["Al", 0.9415, 0.5922, 0.3352], ["Al", 0.9565, 0.1395, 0.5412], ["Al", 0.9869, 0.537, 0.7862], ["O", 0.8593, 0.8347, 0.6745], ["O", 0.2843, 0.0178, 0.5253], ["Al", 0.8126, 0.2436, 0.33], ["O", 0.3963, 0.8754, 0.3616], ["Al", 0.4142, 0.5874, 0.6833], ["O", 0.7783, 0.6557, 0.5849], ["O", 0.5371, 0.8165, 0.4452], ["O", 0.0558, 0.3344, 0.5258], ["O", 0.5964, 0.5693, 0.3102], ["O", 0.5822, 0.8356, 0.5595], ["O", 0.8069, 0.7712, 0.79], ["Al", 0.088, 0.4837, 0.3925], ["O", 0.2938, 0.0355, 0.3343], ["O", 0.3305, 0.5755, 0.561], ["Al", 0.4664, 0.1243, 0.4994], ["O", 0.8194, 0.6925, 0.8984], ["O", 0.0849, 0.9005, 0.744], ["O", 0.8798, 0.1335, 0.3326], ["Al", 0.7287, 0.2326, 0.6203], ["Al", 0.0838, 0.4765, 0.6782], ["Al", 0.5045, 0.9483, 0.3034], ["O", 0.0834, 0.7616, 0.3206], ["O", 0.0705, 0.9399, 0.8473], ["O", 0.8502, 0.6103, 0.2785], ["O", 0.8906, 0.0374, 0.7501], ["Al", 0.1743, 0.8712, 0.8024], ["O", 0.7734, 0.2826, 0.4014], ["O", 0.6196, 0.1233, 0.3299], ["O", 0.2221, 0.2436, 0.3812], ["Al", 0.2049, 0.8646, 0.5692], ["Al", 0.6828, 0.4666, 0.5516], ["O", 0.266, 0.5821, 0.3971], ["O", 0.0584, 0.1967, 0.8428], ["Al", 0.8418, 0.7421, 0.5209], ["O", 0.2953, 0.0611, 0.7972], ["Al", 0.1737, 0.0778, 0.3628], ["O", 0.7014, 0.2664, 0.6888], ["O", 0.0199, 0.819, 0.4973], ["O", 0.3639, 0.4042, 0.6863], ["O", 0.5718, 0.0716, 0.626], ["Al", 0.9201, 0.771, 0.8439], ["O", 0.3473, 0.2451, 0.8649], ["Al", 0.7304, 0.0227, 0.7697], ["O", 0.102, 0.8924, 0.2389], ["Al", 0.4257, 0.1271, 0.8524], ["Al", 0.5316, 0.0997, 0.6924], ["Al", 0.2302, 0.0771, 0.7285], ["Al", 0.5056, 0.936, 0.5805], ["Al", 0.6279, 0.499, 0.3745], ["O", 0.5608, 0.5675, 0.8473], ["O", 0.7895, 0.568, 0.4957], ["Al", 0.619, 0.7018, 0.8009], ["Al", 0.235, 0.8999, 0.2851], ["O", 0.1806, 0.9941, 0.4223], ["Al", 0.0078, 0.9528, 0.6291], ["Al", 0.2343, 0.3917, 0.543], ["Al", 0.3165, 0.9606, 0.3977], ["O", 0.5564, 0.5673, 0.4226], ["O", 0.0877, 0.8607, 0.6121], ["O", 0.5496, 0.5303, 0.5356], ["Al", 0.8614, 0.9727, 0.3278], ["O", 0.689, 0.5229, 0.6911], ["O", 0.0337, 0.3189, 0.4227], ["O", 0.3342, 0.9767, 0.8916], ["O", 0.1754, 0.1932, 0.7647], ["Al", 0.1006, 0.714, 0.4745], ["O", 0.8562, 0.2092, 0.5889], ["Al", 0.4706, 0.9096, 0.79], ["Al", 0.0226, 0.2262, 0.772], ["O", 0.2934, 0.8107, 0.788], ["O", 0.8068, 0.2869, 0.2567], ["Al", 0.956, 0.8091, 0.2846], ["Al", 0.2256, 0.6386, 0.5922], ["O", 0.7685, 0.3913, 0.5894], ["Al", 0.9327, 0.383, 0.5577], ["O", 0.5465, 0.024, 0.519], ["Al", 0.5902, 0.2279, 0.3805], ["O", 0.142, 0.6893, 0.5393], ["O", 0.3841, 0.1099, 0.6961], ["O", 0.0784, 0.1264, 0.4872], ["O", 0.0158, 0.9652, 0.3315], ["O", 0.9719, 0.5228, 0.7135], ["O", 0.8163, 0.5765, 0.3842], ["Al", 0.3708, 0.7553, 0.4122], ["O", 0.268, 0.6025, 0.6675], ["Al", 0.163, 0.2717, 0.4397], ["O", 0.606, 0.8593, 0.8043], ["O", 0.4649, 0.1071, 0.4283], ["Al", 0.6992, 0.2536, 0.8193], ["O", 0.5773, 0.9911, 0.7299], ["O", 0.8175, 0.1915, 0.7984], ["O", 0.382, 0.9246, 0.2551], ["Al", 0.5164, 0.4493, 0.7246], ["Al", 0.669, 0.4764, 0.2763], ["Al", 0.6505, 0.7493, 0.4278], ["O", 0.012, 0.5695, 0.4319], ["O", 0.7469, 0.812, 0.4872], ["O", 0.5453, 0.0791, 0.8198], ["O", 0.63, 0.3667, 0.2225], ["Al", 0.8118, 0.4697, 0.4432], ["O", 0.8145, 0.8423, 0.2726], ["O", 0.1232, 0.0902, 0.6725], ["Al", 0.6466, 0.7463, 0.3031], ["O", 0.6161, 0.3597, 0.3308], ["O", 0.7994, 0.4223, 0.7867], ["O", 0.5233, 0.6172, 0.7408], ["O", 0.3119, 0.3722, 0.4828], ["Al", 0.187, 0.2714, 0.6662], ["O", 0.5325, 0.3006, 0.5217], ["O", 0.8139, 0.0903, 0.4882], ["O", 0.8475, 0.3664, 0.4945], ["Al", 0.6517, 0.9306, 0.4974], ["O", 0.9716, 0.4468, 0.3362], ["O", 0.0195, 0.6926, 0.8174], ["H", 0.6446, 0.4009, 0.1866], ["H", 0.8939, 0.3595, 0.2418], ["H", 0.116, 0.9479, 0.2074], ["H", 0.7291, 0.2985, 0.2406], ["H", 0.1492, 0.4754, 0.8248], ["H", 0.7189, 0.6414, 0.892], ["H", 0.2594, 0.9696, 0.9135], ["H", 0.9984, 0.1828, 0.8727]]}, "definitions": "The barrier for holes is the channel's valence edge less the insulator's, and that for electrons is the insulator's conduction edge less the channel's. By our own rule, the glass's valence edge passes over one filled level for every 20 anions, which in oxides usually puts it 0.2 to 0.7 eV under the highest, and with nitrogen can put it further. Its conduction edge passes over up to as many empty levels that are spread over fewer than ten atoms.", "run_times": ["r²SCAN and HSE06 on the channel in our DFT code, 2 runs (3 to 12 atoms): 8 to 30 s each on 16 vCPUs (AMD EPYC, Intel Xeon).", "melt, quench and vibrations of the glass with PET-MAD, 6 runs (125 atoms): 1,840 to 2,189 s each on 4 vCPUs (Intel Xeon).", "r²SCAN relaxation of the glass in our DFT code, 6 runs (125 atoms): 111 to 282 s each on 16 vCPUs (AMD EPYC, Intel Xeon).", "levels of the glass in our DFT code, once with HSE06 and twice with dielectric-dependent PBE0, 6 runs (125 atoms): 141 to 354 s each on 16 vCPUs (AMD EPYC, Intel Xeon).", "melt and quench of the film with PET-MAD, 16 runs (147 atoms): 1,291 to 2,036 s each on 4 vCPUs (AMD EPYC, Intel Xeon).", "relaxation of the sheet on the film with PET-MAD and D3, 16 runs (183 atoms): 588 to 956 s each on 4 vCPUs (AMD EPYC).", "r²SCAN+rVV10 relaxation of the stack in our DFT code, 16 runs (183 atoms): 47 to 216 s each on 16 vCPUs (AMD EPYC, Intel Xeon)."]}